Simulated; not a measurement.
{"formula": "Fe(BC4N4)2·2H2O", "space_group": "I-42d", "property": "Bader charges", "method": {"name": "r²SCAN+rVV10, with Bader's analysis of the density", "program": "our DFT code", "known_error": "In our tests on over 100 crystals, our DFT code's and VASP's mean charges of an element differed by 0.01 e in the median, and by about 0.3 e at most, in perchlorates, where our DFT code's match a calculation with all the electrons."}, "notes": ["A Bader charge is not an oxidation state: in a salt it's usually smaller, and in an alloy it also counts how the atoms share the space.", "Our own script averages the atoms' charges, and gives any maximum of the density on a bond between two like atoms of a non-metal or metalloid to those atoms.", "The remaining notes are on the crystal's structure and ground state.", "Without a U, the gap in r²SCAN+rVV10 of a compound with moments on an open d shell can be several times too narrow.", "r²SCAN+rVV10 can choose the wrong magnetic order, or give one to a crystal that really has none."], "caution": "The crystal's structure or ground state is in some doubt; see the notes after the results.", "values": {"mean_charges_e": {"Fe": 1.62, "B": 2.13, "C": 0.6, "O": -1.28, "N": -1.34, "H": 0.65}, "mean_basin_volumes_Å3": {"Fe": 9.0, "B": 2.0, "C": 12.1, "O": 19.6, "N": 21.2, "H": 1.7}}, "structure": {"cell": {"a": 12.153, "c": 9.114}, "sites": [["Fe", "4a", 0, 0, 0], ["B", "8d", 0.2874, 0.25, 0.125], ["C", "16e", 0.1395, 0.1971, 0.5], ["C", "16e", 0.158, 0.7088, 0.3098], ["O", "8c", 0, 0, 0.2244], ["N", "16e", 0.0895, 0.1557, 0.4081], ["N", "16e", 0.0954, 0.6451, 0.2679], ["H", "16e", 0.0317, 0.0575, 0.2872]], "relaxed_in": "r²SCAN+rVV10", "starting_structure": "a calculated one from the Open Quantum Materials Database"}, "ground_state": {"method": "r²SCAN+rVV10", "program": "our DFT code", "energy_above_hull_meV_per_atom": 470, "magnetic_order": "ferromagnetic", "kind_of_order_is_decided_in_this_method": false}, "notes_on_the_results": {"notes": ["The basins leave out 3% of the cell, where the density is under 0.001 electrons per bohr³.", "The remaining notes are on the crystal's structure and ground state.", "The magnetic order is undecided, since the lowest states are too close to rank with confidence."]}, "run_times": {"this_property": ["Our DFT code, r²SCAN+rVV10 single point with Bader charges (50 atoms, 4×4×4 k-mesh, spin-polarised): 2.3 min on 16 vCPUs (AMD EPYC)."]}}